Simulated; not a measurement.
{"formula": "K2PbPuCl8", "space_group": "P2/m", "property": "magnetic ground state among collinear orders", "method": {"name": "r²SCAN+U (U = 1 eV on Pu)", "program": "dft", "known_error": "Our tests don't give its error for the magnetic order of a compound of Np or Pu, and it can choose the wrong order, or give one to a crystal that really has none."}, "notes": ["The moments are spins alone, and a site's is that within a sphere whose radius is about 0.4 of its atom's shortest bond.", "The values with spin–orbit coupling rest on a further run, with no atom moved and the spins started along c. All the others leave it out. A small change in an actinide's spin doesn't show that the coupling matters little.", "The moments on plutonium are the spins alone, without the orbital moment, which opposes the spin and is usually as large or larger. The real moments on plutonium, and their order, may be quite different, or they may vanish.", "Without spin–orbit coupling, the gap in r²SCAN+U of a compound of Pb, Bi or Po can be far wider than the real one, as it is in PbTe and Bi₂Te₃."], "caution": "Some of these results are doubtful; see the notes after them.", "structure": {"cell": {"a": 6.488, "b": 8.826, "c": 7.155, "beta": 91.42}, "sites": [["K", "2i", 0, 0.2484, 0], ["Pb", "1g", 0.5, 0, 0.5], ["Pu", "1h", 0.5, 0.5, 0.5], ["Cl", "2m", 0.2437, 0, 0.186], ["Cl", "2n", 0.2744, 0.5, 0.1962], ["Cl", "4o", 0.2769, 0.2785, 0.6345]], "relaxed_in": "r²SCAN+U (U = 1 eV on Pu)", "starting_structure": "a calculated one from the Alexandria database"}, "values": {"magnetic_order": "ferromagnetic", "kind_of_order_is_decided_in_this_method": false, "net_moment_μB_per_formula_unit": 4.0, "magnetisation_T": 0.11, "site_moments_μB": {"Pu": 3.86}, "with_spin_orbit": {"sizes_of_spin_moments_μB": {"Pu": 3.68}, "net_spin_moment_μB_per_formula_unit": 3.86}, "without_it_on_the_same_k_points": {"sizes_of_spin_moments_μB": {"Pu": 3.86}, "net_spin_moment_μB_per_formula_unit": 4.0}, "list_of_orders": [{"order": "spins opposed in none of the Pu–Pu pairs at 6.49 Å, all at 7.16 Å and none at 8.83 Å", "energy_meV_per_magnetic_atom": -0.7}, {"order": "spins opposed in all of the Pu–Pu pairs at 6.49 Å, none at 7.16 Å and none at 8.83 Å", "energy_meV_per_magnetic_atom": -0.7}, {"order": "spins opposed in none of the Pu–Pu pairs at 6.49 Å, none at 7.16 Å and all at 8.83 Å", "energy_meV_per_magnetic_atom": -0.6}, {"order": "spins opposed in none of the Pu–Pu pairs at 6.49 Å, all at 7.16 Å and all at 8.83 Å", "energy_meV_per_magnetic_atom": -0.6}, {"order": "parallel spins", "energy_meV_per_magnetic_atom": 0}]}, "ground_state": {"method": "r²SCAN+U", "program": "dft", "energy_above_hull_meV_per_atom": 65}, "notes_on_the_results": {"notes": ["By their coarse meshes of k-points, the list's energies can be several meV off.", "The lowest orders that were compared lie within 1 meV per magnetic atom of each other, so in this method the crystal would order only below about 10 K, if at all, unless other pairs of spins couple more strongly.", "The magnetic order is undecided, since the lowest states are too close to rank with confidence. One of them has opposed spins and no net moment, and the values are for another.", "This is the lowest state found from eight collinear starts. The list's distances and energies, per Pu, are from rougher runs with fewer k-points, on the structure relaxed from parallel spins. With the full k-points, and relaxed only where that promised a gain, the best other state lies within 0.1 meV per Pu of it. The list leaves out further states, from −0.6 up.", "An order of the f orbitals strains the crystal by up to 0.8% and shifts atoms by up to 0.05 Å, which is averaged out in the structure that is given.", "The electrons with a U may settle in several states, and this is the lowest that a search found in this cell. The orbitals with a U have less symmetry than the starting structure, and the atoms were free to follow. A run that starts from free atoms' orbitals, with high parallel spins, ends instead in another insulating state. That lies 3 meV per atom above the lowest state that a search of the orbitals finds, with both on a starting guess that a learned potential had relaxed and DFT hadn't."]}}